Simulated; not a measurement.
{"formula": "CdSbS2Cl", "space_group": "Pnma", "property": "point defect", "of": {"defect": "Te on Sb's site"}, "method": {"name": "r²SCAN supercell at one k-point, searched from several starting structures in PBEsol, corrected for its size, and set against HSE06's band edges", "program": "VASP 6.6.1, with our DFT code for the band edges and the permittivity, and pydefect 0.10.1 for the correction"}, "notes": ["Charges from +1 to −1 were calculated, in a supercell of 60 atoms whose images lie 9.7 Å apart. There, at one mean-value k-point, away from Γ, VASP relaxed twelve defect structures with PBEsol, and then, with r²SCAN, the best at each charge that the defect held. A relaxation stops, often at its first step in the second functional, once it is predicted to gain under 4 meV more in the first or 8 meV in the second, and that gain is counted. One that runs out of steps may have up to 50 meV left. The size correction (after Kumagai and Oba) uses a static permittivity of 14 to 63 by axis.", "The remaining notes are on the crystal's structure and ground state.", "The gap in r²SCAN is typically 20 to 30% too narrow, by our tests."], "caution": "Some of these results are doubtful; see the notes after them.", "values": {"host_band_gap_eV": 2.41, "stable_charges": [1, 0, -1], "transition_levels": [{"charges": "+1/0", "above_valence_band_eV": 1.57, "below_conduction_band_eV": 0.84}, {"charges": "0/-1", "above_valence_band_eV": 1.58, "below_conduction_band_eV": 0.82}], "formation_energy_with_fermi_level_at_valence_band_top_eV": {"+1": -0.69, "0": 0.88, "-1": 2.46}, "formation_energy_with_fermi_level_in_mid_gap_eV": 0.51, "growth_for_these_energies": {"favours_the_defect": "most", "chemical_potentials_from_elements_at_0_K_eV": {"Te": 0.0, "Sb": -0.81}, "in_equilibrium_with": ["elemental S", "elemental Te", "solid CdCl₂ from the Materials Project", "solid CdS from the Materials Project"]}, "unpaired_electrons": {"+1": 0, "0": 1, "-1": 0}, "capture_of_a_carrier": {"charge_before": 0, "captures": "hole", "zero_phonon_line_eV": 1.57, "relaxation_energy_eV": 0.79, "mean_phonon_energy_meV": 19, "huang_rhys_factor": 42.4, "classical_barrier_to_nonradiative_capture_eV": 0.19, "emission_peak_if_radiative_eV": 0.78, "emission_width_at_300_K_eV": 0.49}}, "structure": {"cell": {"a": 9.689, "b": 3.923, "c": 12.589}, "sites": [["Cd", "4c", -0.0029, 0.25, 0.2321], ["Sb", "4c", 0.316, 0.25, 0.9654], ["S", "4c", 0.0516, 0.25, 0.6104], ["S", "4c", 0.2392, 0.25, 0.3324], ["Cl", "4c", 0.431, 0.25, 0.6084]], "relaxed_in": "r²SCAN", "starting_structure": "a measured one from the Crystallography Open Database"}, "ground_state": {"method": "r²SCAN", "program": "our DFT code", "energy_above_hull_meV_per_atom": 0, "magnetic_order": "none"}, "notes_on_the_results": {"notes": ["Aligned by the mean electrostatic potential, HSE06's valence-band top lies 0.32 eV below r²SCAN's, and its conduction-band bottom 0.15 eV above r²SCAN's, whose gap is 1.94 eV with the supercell's settings. These values leave out spin–orbit coupling, which narrows the ground state's gap by 0.06 eV. Unless it is said below, a deep level stays put while those edges move, so its depth changes by that edge's shift.", "At a charge of +1, it has 5 S at 2.39 to 2.91 Å, where Sb had 5 S at 2.47 to 2.97 Å. At a charge of 0, with one unpaired electron and 76% of the atoms' spin on one Te and one S, it has 2 S at 2.39 to 2.45 Å, where Sb had 5 S at 2.47 to 2.97 Å (of which 3 S are now 2.98 to 3.23 Å away), and lies 0.3 Å off the site. At a charge of −1, it has 2 S at 2.43 Å, where Sb had 5 S at 2.47 to 2.97 Å (of which 3 S are now 3.31 to 3.48 Å away), and lies 0.4 Å off the site, and one S atom has moved 0.9 Å away from the defect's site.", "At a charge of 0 the defect can capture a hole from the valence-band top, which frees 1.57 eV. The atoms then move, by 6.2 amu^½ Å in mass-weighted distance, and give 0.79 eV to phonons, so the emission peaks at 0.78 eV. Of that relaxation, 0.16 eV is the correction for the cell's size, mostly for the ions' polarisation beyond it. The motion and its forces are only those within the cell. By the forces that set off that motion, the phonons' mean energy is 19 meV, and so the Huang–Rhys factor is 42. That makes the band 0.29 eV wide at half its height in the cold, and 0.49 eV at 300 K. The two states' parabolas cross 0.19 eV up, which is the classical barrier to capture without light. Any error in HSE06's gap passes into these energies. Stiff modes rule the phonons' mean energy, so the Huang–Rhys factor is a lower bound. In our tests in GaN, this method's emission peaks were 0.15 to 0.9 eV too low.", "Cl₂ is taken as no richer than at 1000 K and 1 bar, and all else is at 0 K. With the Fermi level less than 0.69 eV above the valence-band top its energy is below zero, so it would form until it had pushed the Fermi level back.", "The charge 0 is stable by only 0.01 eV, which is within this method's error, so it may not be stable at all. Only the nearest neighbours are listed, so longer bonds may be left out. HSE06 often makes so wide a gap too narrow, by a few tenths of an eV or, in the widest, by over 2 eV, so levels may lie further from one edge or both than is given, and one just inside the true gap may be missed. The edges' error also passes into the formation energies of charged states, and of those with a shallow or localised carrier."], "on_the_method": {"known_error": "Twenty donors' levels were 0.15 eV from measured ones on average, but the seven deeper than 0.1 eV were 0.4 off and the worst 1.4; formation energies were 0.5 eV off for Schottky and Frenkel pairs, nearly all in halides, and a like calculation of neutral oxygen vacancies was 0.8 eV off."}}, "run_times": {"this_property": ["Our DFT code, r²SCAN single point, 2 runs (20 atoms): 15 s (20 k-points) and 27 s (84 k-points) on 4 vCPUs (AMD EPYC).", "Our DFT code, HSE06 single point with band energies (20 atoms, 24 k-points, bands at 3 k-points): 2.1 min on 32 vCPUs (AMD EPYC).", "Our DFT code, r²SCAN single point with band energies (20 atoms, 48 k-points, bands at 4 k-points): 20 s on 4 vCPUs (AMD EPYC).", "Our DFT code, r²SCAN DFPT Γ-point phonons, permittivity and Born charges with their ground state (20 atoms, 40 k-points, further k-points of its own for the field's response): 2.2 min on 16 vCPUs (AMD EPYC).", "pydefect, finite-size charge corrections, 13 runs: 2 to 3 s each on 4 vCPUs (AMD EPYC), summing to 29 s.", "Its runs, timed or not, include those on the perfect crystal, and any on an element, but not those behind its hull of competing phases."]}}